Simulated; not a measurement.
{"formula": "ScTaRu2", "space_group": "P4/mmm", "property": "surface energy and work function", "of": {"face": "(1 0 0)", "termination": "half a plane of Ru, with ScTa at 1.58 Å beneath it as cut"}, "method": {"name": "r²SCAN on a slab", "program": "dft", "known_error": "In our r²SCAN tests, work functions were 0.2 eV too low on average and up to 0.7 (37 faces of 16 crystals), and five elements' mean surface energies within 21% of measurement; compounds' are untested."}, "notes": ["The surface stress is rough: in our test on one face of a metal, it went from 0.8 to 1.9 N/m with the mesh and the thickness.", "The cut leaves half of one plane on each side, and a face that ends in a whole plane can have very different values.", "The slab is bare and stoichiometric. A learned potential (PET-OMat) chose its cut and starting positions, from which r²SCAN relaxed it. A reconstruction may have been missed, and no other thickness was tried.", "The values leave out spin–orbit coupling."], "values": {"surface_energy_J_per_m2": 2.62, "work_function_eV": 3.26, "tensile_surface_stress_averaged_over_directions_N_per_m": 2.2, "outer_atoms_move_out_from_slab_middle_A": {"Ru": -0.28}}, "structure": {"cell": {"a": 3.165, "c": 6.397}, "sites": [["Sc", "1a", 0, 0, 0], ["Ta", "1b", 0, 0, 0.5], ["Ru", "2h", 0.5, 0.5, 0.2623]], "relaxed_in": "r²SCAN", "starting_structure": "a calculated one from the Open Quantum Materials Database", "slab": {"atoms": 40, "thickness_A": 15.8, "surface_cell": {"a": 6.33, "b": 7.14, "gamma": 63.7}}}, "ground_state": {"method": "r²SCAN", "program": "dft", "energy_above_hull_meV_per_atom": 0, "magnetic_order": "none"}, "notes_on_the_results": {"notes": ["The cut breaks 24.7 Ru–Ru (3.04 to 3.16 Å), 19.8 Sc–Ru (2.80 Å), 19.8 Ta–Ru (2.71 Å), 4.9 Sc–Sc (3.16 Å) and 4.9 Ta–Ta (3.16 Å) bonds per nm², for the two new faces together."]}, "run_times": {"this_property": ["The learned potential PET-OMat, first guess at the structure, which DFT may not use (4 atoms): 6 s on 4 vCPUs (Intel Xeon).", "The learned potential PET-OMat, screening and relaxations of candidate slabs, 3 runs (at most 112 atoms): from 19 s (1 face) to 1.8 min (14 faces) on 16 vCPUs, summing to 2.6 min.", "r²SCAN relaxation in a fixed cell (8 atoms, 144 k-points, cell with vacuum, 4 steps): 36 s on 4 vCPUs (Intel Xeon).", "r²SCAN relaxation in a fixed cell, 4 runs (cell with vacuum): from 8 s (16 atoms, 81 k-points, 4 steps) to 1.8 min (48 atoms, 36 k-points, 5 steps) on 16 vCPUs, summing to 3.3 min.", "r²SCAN single point, 6 runs: from 16 s (4 atoms, 3,564 k-points) to 62 s (8 atoms, 1,656 k-points) on 4 vCPUs (Intel Xeon), summing to 3.6 min.", "r²SCAN single point, 4 runs: from 15 s (8 atoms, 1,701 k-points) to 1.7 min (48 atoms, 72 k-points, cell with vacuum) on 16 vCPUs (Intel Xeon), summing to 4.1 min.", "Together these used 3.0 vCPU-hours.", "These runs were for 5 cuts of its faces together."]}}